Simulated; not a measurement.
{"formula": "Tm2In", "space_group": "P6_3/mmc", "property": "phonon-limited electrical resistivity", "method": {"name": "An attempt at harmonic phonons and their coupling to the electrons by linear response in r²SCAN, without spin–orbit coupling, and then at the Boltzmann equation, whose result our own script scales to the converged plasma energy", "program": "our DFT code", "known_error": "In our tests it gave 0.35 to 1.6 times the measured resistivities of 37 compounds, and typically 0.85 times, but no crystal in those tests has 4f moments."}, "notes": ["Our DFT code relaxed the crystal again in r²SCAN, where its volume is the same. Linear response gave its harmonic phonons and their coupling to the electrons, on a mesh that stands for a supercell 13 Å wide. The electrons' smearing of 0.4 eV, with which the phonons were calculated, can hide a weak charge-density wave. For the sums over the Fermi surface, the phonons and their coupling were interpolated onto a much denser mesh.", "The 4f moments of Tm, which would scatter the carriers too, are left out.", "The remaining notes are on the crystal's structure and ground state.", "Tm is calculated as trivalent, with its 4f electrons held in the core, so their moment and levels are left out. Its PAW file is pslibrary's, regenerated with an added f projector that was set by agreement with VASP."], "caution": "Some of these results are doubtful; see the notes after them.", "structure": {"cell": {"a": 5.282, "c": 6.619}, "sites": [["Tm", "2a", 0, 0, 0], ["Tm", "2c", "1/3", "2/3", 0.25], ["In", "2d", "1/3", "2/3", 0.75]], "relaxed_in": "r²SCAN", "starting_structure": "a measured one from the Crystallography Open Database"}, "values": {"resistivity_300K_microohm_cm": null}, "ground_state": {"method": "r²SCAN", "program": "our DFT code", "energy_above_hull_meV_per_atom": 0, "magnetic_order_without_4f_moments": "ferromagnetic", "kind_of_order_is_decided_in_this_method": false}, "notes_on_the_results": {"notes": ["No value is given. The ground state has moments, which a run in PBEsol didn't keep, and this calculation is of the crystal without them.", "The run's numbers follow all the same. They may be far off.", "By the Boltzmann equation, phonons give a perfect crystal 84.8 μΩ cm at 300 K, as the inverse of its mean conductivity. It is 126 in the plane of a and b, and 51.2 along c.", "Carriers, in r²SCAN: a plasma energy of 3.31 eV, 1.18 states per eV per atom at the Fermi level, and a root mean square speed of 0.31 × 10⁶ m/s. The plasma energy is a root mean square over directions. It is 2.75 in the plane of a and b, and 4.22 along c. The density of states is averaged over much less than 0.1 eV, and a mean over that range differs from it.", "Scattering: λ = 0.70, and λ_tr = 0.88 with each collision counted by how much it turns the current. Half of λ_tr comes from phonons under 7.1 meV. The lifetime, by Drude's formula, is 5.27 fs.", "In μΩ cm, the resistivity is 1207 λ_tr over the square of the plasma energy in eV, times 0.99 for how fully 300 K excites the phonons, and times 0.88 for the rest: the current favours the states that scatter least, and the bands change within kT of the Fermi level. With only the temperature and the phonons' excitation changed, as in Ziman's formula, it rises by 0.340% per K at 300 K, and falls to 19.2 μΩ cm at 77 K, where that formula errs high. Half of the resistivity at 77 K comes from phonons under 6.5 meV.", "The mean free path, weighted by the current, is 2.18 nm. That is so short that a real crystal's resistivity would begin to saturate, below this value. A square wire 8 nm wide along c, the best of three directions at right angles, would have 59.0 μΩ cm, if its walls scatter every electron diffusely. Wires in other directions may differ: in our two tests on cubic metals, they gave up to 7% more in NiAl, and about twice as much in ReO₃.", "By Drude's formula, the resistivity is scaled from the plasma energy on the Fermi surface's mesh to the converged one. The mean free path isn't scaled, and its change with the mesh isn't given. With an eighth of the points on the mesh for the Fermi surface, the resistivity comes out 1% lower, and changes by up to 2% along single directions, and the wire's differs by under 1%. The full mesh's density of states is within 3% of the converged one. The phonons' own mesh wasn't refined. At q = (0.5, 0, 0) and q = (0.5, 0, 0.5) in the reciprocal axes of the cell that is given, where a distortion would double the primitive cell, the phonons are merely interpolated, so an instability there could be missed.", "The remaining notes are on the crystal's structure and ground state.", "The magnetic order is undecided, since the lowest states are too close to rank with confidence. DFT often gives a metal weak moments, outside its 4f shells, that the real one lacks, so this one's may not be real. In the real crystal, ordered 4f spins can induce such weak moments, and set their order."]}, "run_times": {"this_property": ["Our DFT code, r²SCAN single point, 2 runs (6 atoms): 7 s (100 k-points) and 14 s (800 k-points) on 4 vCPUs (Intel Xeon).", "Our DFT code, r²SCAN relaxation (6 atoms, 294 k-points, 3 steps): 13 s on 4 vCPUs (Intel Xeon).", "Our DFT code, r²SCAN DFPT electron–phonon coupling with its ground state, Boltzmann resistivity and Eliashberg equations (6 atoms, 486 k-points, 18-point q-mesh, 3,888-point fine k- and q-mesh): 11 min on 60 vCPUs (AMD EPYC).", "Together these used 11 vCPU-hours."]}}